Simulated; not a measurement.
{"what": "the Si 2p and O 1s XPS lines at a defect", "defect": "a vacancy of O", "place": "2.1 Å into the amorphous SiO₂ from interface 2, strained Si₀.₅Ge₀.₅(001) under SiO₂", "stack": "SiO₂ on strained Si₀.₅Ge₀.₅(001)", "series": ["XPS lines: the O vacancy in a stack of SiO₂ on strained Si₀.₅Ge₀.₅(001), by its depth at interface 2, strained Si₀.₅Ge₀.₅(001) under SiO₂"], "model": "The clean cell has 208 atoms and is 10.9 × 10.9 Å in the plane. It repeats 18 Å of Si₀.₅Ge₀.₅ and 12 Å of amorphous SiO₂, with no vacuum. In the plane the Si₀.₅Ge₀.₅ has r²SCAN's lattice constant of Si (a = 5.444 Å). The alloy is ordered, but its atoms that bond to the film's anions are all Si, and so are those that bear H. Its band edges are those of a 16-atom cell, which in r²SCAN lay within 0.06 eV (about 10% of the gap) of the mean of six random 64-atom ones. The film is one small, fully bonded network of about 2.2 g/cm³, which stands in for the glass. The channel's atoms with one, two and three bonds to O number 2, 5 and 2 at interface 1, and 2, 5 and 0 at interface 2. The cell has the bonds of a model of SiO₂ on Si(001). That is one of 48 networks that were annealed by switching bonds under a model of springs, with six H atoms on chosen sorts of site. The learned potential PET-MAD relaxed the lowest, and r²SCAN chose among eight for a low energy, a clean gap, a small field in the channel and a usual density. The cell was aged until 47 anneals and pushes with PET-MAD proposed nothing that r²SCAN put 0.01 eV lower. r²SCAN then relaxed its atoms and its period. A real interface has many local structures, and this is only one. The disorder of so small a cell leaves a built-in field of about 0.5 V/nm in the film, in HSE06, which shifts its levels with depth.", "method": "XPS binding energies by ΔSCF in VASP 6.6.1, with plane waves to 420 eV and PAW potentials, in the screened hybrid HSE06, the meta-GGA r²SCAN and the GGA PBEsol, each self-consistent. A binding energy is the total energy with one core electron taken from one atom, less the ground state's, with the atoms held. The valence electrons relax about the hole. The hole is spherical and has no spin, and the other core electrons are frozen, so there are no multiplets, spin–orbit splittings, satellites or widths. The structures were relaxed beforehand in our DFT code's HSE06. The runs have the one k-point (¼, ¼, ¼). The electron leaves the cell, and the hole's periodic images are removed by this study's own solution of Komsa and Pasquarello's model, with the layers' calculated optical permittivities. That leaves a lone hole at its nearest interface, with the thick layer on each side going on for ever, and with any layer of under 8.5 Å between them as it is. No layer has free carriers. The defect has the lowest form that a search found near its site, from starts that were built by rule or proposed by learned potentials. It's named as it was built, and its bonds show what it became. Only a few of the added and near atoms have a hole. Most near ones were picked for a bond to an added atom or for the largest change of their potential in our DFT code, so they aren't typical. Each charge has the spin that a search for lower electronic states found in our DFT code, and keeps it with the hole. Of the charges that stayed at the defect, those given are up to three that HSE06 has lowest as the Fermi level crosses the gap of Si₀.₅Ge₀.₅, with the one at its top, and the neutral one of a bare O vacancy. None under −4 was tried, and those over +4 only for some impurities and added protons. The defect's own images are removed by that model too, with static permittivities, and its cell is lined up with the clean stack at the far atoms. The PAW files are Ge_d_GW, H, O and Si_GW. VASP's warning from BRMIX comes once, as a charged cell's run starts from neutral atoms' densities, and is harmless there. Where mixing didn't settle, a run went on by direct minimisation, and any error from FEXCP is that first try's.", "known_errors": "Against measurements, this study's HSE06 values (r²SCAN's at metals) were off on average by 0.32 eV (28.4%) in 55 shifts of atoms at interfaces or defects (with the right sign in 50 of the 51 of 0.3 eV or more), 0.33 eV (12.1%) in 16 shifts between layers (with the right sign in 16 of the 16 of 0.3 eV or more) and 0.42 eV (42% of a typical shift of 1 eV) in 38 lines counted from another element's or from a metal's Fermi level. Our marks are 25% with nine right signs in ten for each of the first two groups, and 0.5 eV for the third. By those, the first misses. Without GeO₂'s values, whose miss led us to change Ge's PAW file, the first group was 0.29 eV (26.6%) off, and the first misses. 49 more measured values have no calculated one. A measured peak's assignment to a bonding is itself often inferred, and some were measured on another shell, as Ga's and Ge's 3d. Of the shifts in the first two groups, Si's 36 were 0.20 eV (10.8%) off; O's 12 were 0.50 eV (32.1%) off. As a test of the frozen core, HSE06's shifts between gas molecules were set against all-electron ΔSCF in PySCF: Si 2p was, on average over 5 shifts, 0.26 eV (12%) too large; O 1s was, on average over 15 shifts, 0.02 eV (1%) off. In r²SCAN, a cell of twice the area moved six shifts in three clean stacks by up to 0.04 eV (4% of a shift of 1 eV), and a 4 × 4 mesh of k-points by up to 0.01. A shift between two layers includes this model's interface dipole. Its error can only be judged from the band offsets, which have the functional's own error too. In our DFT code's HSE06 its barrier for electrons from Si₀.₅Ge₀.₅ into amorphous SiO₂, as a mean over its interfaces, is 0.70 eV (23%) under one laboratory's measurement. Over this study's defects the size checks average 0.02, 0.03 and 0.07 eV at charges 0, ±1 and ±2 (about 9, 3 and 6% of the initial-state changes), though far-reaching forms have none. At ±3 and ±4, where few have one, the correction for the defect's images averages 0.4 eV (25%). No higher charge has one, so those are the least sure. ", "conventions": "A shift is positive where the binding energy is higher, and counts from a layer's mean line in the clean stack: Si 2p from that of the Si₀.₅Ge₀.₅ and O 1s from that of the amorphous SiO₂. A mean line is that of the layer's regular inner atoms, with their mean initial state and the mean screening of up to three of them. A shift's initial-state part is that of the core's Kohn–Sham level in the ground state, and its final-state part is the rest, which comes from how the hole is screened. Each binding energy is calculated as a difference from the same line in a gas, and put on an absolute scale by the measured Si 2p at 107.3 eV in SiH₄ (as given in Ozaki, arXiv:1607.05544, 2016) and O 1s at 539.9 eV in H₂O (as given in Huang, J. Chem. Theory Comput., 20, 7990, 2024). A shift uses no measured value. The valence edge of Si₀.₅Ge₀.₅ is its bulk's, at the layer's middle in the clean stack, in each functional's own bands, and a crystal's includes spin–orbit coupling. Its distance from this cell's last filled level is our DFT code's, with r²SCAN's for PBEsol. A measurement from the Fermi level is higher by that level's height over the edge. An IAO charge is an atom's charge in our DFT code's intrinsic atomic orbitals, in HSE06, without the hole. Atoms keep their numbers in the clean stack. A depth counts from the plane that divides two layers, which an interface's own atoms can lie on either side of. Both interfaces are strained Si₀.₅Ge₀.₅(001) under SiO₂. Added atoms follow the last. A change is an atom's binding energy with the defect, less its own in the clean stack. Places in Å count from the defect's centre, with z across the layers. A size check is what a cell of twice the area, relaxed again, would add to a line's initial-state part, going by the potential at that atom in our DFT code's HSE06. The values don't include it.", "mean_lines_of_the_clean_stack": [{"line": "Si 2p", "layer": "Si₀.₅Ge₀.₅", "inner_atoms": 36, "of_which_a_hole_counts_in_the_mean": 1, "shift_eV": "the zero", "Si 2p binding energy from the valence edge of Si₀.₅Ge₀.₅, eV": {"HSE06": 99.67, "r²SCAN": 99.78, "PBEsol": 100.07}, "standard_deviation_of_their_initial_state_shifts_in_PBEsol_eV": 0.07, "slope_of_the_layer's_initial_state_shifts_along_z_in_PBEsol_eV_per_nm": -0.03, "part of the line that is screening by the other layers, in the continuum model, eV": 0.02}, {"line": "Si 2p", "layer": "amorphous SiO₂", "inner_atoms": 17, "of_which_a_hole_counts_in_the_mean": 3, "shift_eV": {"HSE06": 4.2, "r²SCAN": 4.3, "PBEsol": 3.9}, "Si 2p binding energy from the valence edge of Si₀.₅Ge₀.₅, eV": {"HSE06": 103.86, "r²SCAN": 104.08, "PBEsol": 103.98}, "standard_deviation_of_their_initial_state_shifts_in_PBEsol_eV": 0.23, "slope_of_the_layer's_initial_state_shifts_along_z_in_PBEsol_eV_per_nm": 0.69, "part of the line that is screening by the other layers, in the continuum model, eV": -0.24}, {"line": "O 1s", "layer": "amorphous SiO₂", "inner_atoms": 28, "of_which_a_hole_counts_in_the_mean": 3, "shift_eV": "the zero", "O 1s binding energy from the valence edge of Si₀.₅Ge₀.₅, eV": {"HSE06": 532.85, "r²SCAN": 533.13, "PBEsol": 533.27}, "standard_deviation_of_their_initial_state_shifts_in_PBEsol_eV": 0.15, "slope_of_the_layer's_initial_state_shifts_along_z_in_PBEsol_eV_per_nm": 0.69, "part of the line that is screening by the other layers, in the continuum model, eV": -0.24}], "the_same_atoms_in_the_clean_stack": [{"atom": "Si136", "place": "3.4 Å into the amorphous SiO₂ from interface 2", "bonds_angstrom": {"O150": 1.608, "O189": 1.625, "O165": 1.627, "O162": 1.631}, "iao_charge": 1.86, "Si 2p shift, eV": {"HSE06": 4.49, "r²SCAN": 4.59, "PBEsol": 4.18}, "parts_of_PBEsol's_shift_eV": {"initial_state": 1.85, "final_state": 2.33}}, {"atom": "Si129", "place": "1.4 Å into the amorphous SiO₂ from interface 2", "bonds_angstrom": {"O154": 1.611, "O199": 1.616, "O185": 1.625, "O189": 1.628}, "iao_charge": 1.83, "Si 2p shift, eV": {"HSE06": 3.74, "r²SCAN": 3.85, "PBEsol": 3.44}, "parts_of_PBEsol's_shift_eV": {"initial_state": 1.52, "final_state": 1.92}}, {"atom": "O165", "place": "3.0 Å into the amorphous SiO₂ from interface 2", "bonds_angstrom": {"Si116": 1.626, "Si136": 1.627}, "bond_angles_degrees": [160], "iao_charge": -0.92, "O 1s shift, eV": {"HSE06": 0.09, "r²SCAN": 0.1, "PBEsol": 0.08}, "parts_of_PBEsol's_shift_eV": {"initial_state": 0.25, "final_state": -0.17}}], "with_the_defect": [{"charge": "0", "net_spin_moment_mu_B": 0, "Fermi levels at which our DFT code's HSE06 has it lowest of the charges that stayed at the defect, in eV over the valence edge of Si₀.₅Ge₀.₅ where that layer comes nearest, in a gap of 0.74 eV": [0.0, 0.74], "place": "2.2 Å into the amorphous SiO₂ from interface 2", "new_bonds_angstrom": {"Si129–Si136": 2.56}, "atoms_with_a_hole": [{"atom": "Si136", "which": "1.4 Å from the defect's centre", "place": "3.2 Å into the amorphous SiO₂ from interface 2", "bonds_angstrom": {"O150": 1.626, "O162": 1.65, "O165": 1.661, "Si129": 2.556}, "iao_charge": 1.4, "Si 2p shift, eV": {"HSE06": 3.73, "r²SCAN": 3.74, "PBEsol": 3.37}, "parts_of_PBEsol's_shift_eV": {"initial_state": 1.8, "final_state": 1.57}, "change_eV": {"HSE06": -0.76, "r²SCAN": -0.85, "PBEsol": -0.8}, "parts_of_PBEsol's_change_eV": {"initial_state": -0.04, "final_state": -0.76}, "size_check_eV": 0.01}, {"atom": "Si129", "which": "1.3 Å from the defect's centre", "place": "1.7 Å into the amorphous SiO₂ from interface 2", "bonds_angstrom": {"O154": 1.616, "O199": 1.64, "O185": 1.646, "Si136": 2.556}, "iao_charge": 1.39, "Si 2p shift, eV": {"HSE06": 3.2, "r²SCAN": 3.25, "PBEsol": 2.92}, "parts_of_PBEsol's_shift_eV": {"initial_state": 1.49, "final_state": 1.43}, "change_eV": {"HSE06": -0.54, "r²SCAN": -0.6, "PBEsol": -0.52}, "parts_of_PBEsol's_change_eV": {"initial_state": -0.03, "final_state": -0.49}, "size_check_eV": 0.01}, {"atom": "O165", "which": "2.6 Å from the defect's centre", "place": "2.9 Å into the amorphous SiO₂ from interface 2", "bonds_angstrom": {"Si116": 1.636, "Si136": 1.661}, "bond_angles_degrees": [161], "iao_charge": -0.91, "O 1s shift, eV": {"HSE06": -0.22, "r²SCAN": -0.22, "PBEsol": -0.24}, "parts_of_PBEsol's_shift_eV": {"initial_state": 0.23, "final_state": -0.47}, "change_eV": {"HSE06": -0.31, "r²SCAN": -0.32, "PBEsol": -0.32}, "parts_of_PBEsol's_change_eV": {"initial_state": -0.02, "final_state": -0.3}, "size_check_eV": 0.0}], "near_atoms_angstrom": {"Si129": [0.64, -0.99, 0.49], "Si136": [-0.14, 0.88, -1.07], "O154": [1.52, -0.31, 1.66], "O185": [-0.38, -2.0, 1.29], "O150": [-1.03, 0.14, -2.21], "O162": [1.34, 1.38, -1.58], "O199": [1.63, -1.95, -0.41], "O165": [-0.94, 2.31, -0.79], "O184": [-1.42, 1.67, 2.4], "O155": [-3.08, -0.26, 1.61], "Si142": [2.61, 2.3, -1.19], "Si1": [2.39, 0.41, 2.84], "O156": [0.6, 3.29, 1.81], "Si5": [-2.52, 0.54, 2.92], "Si8": [-0.61, -2.66, 2.8], "O170": [-3.42, -1.95, -0.42], "Si141": [-2.23, -0.04, -3.29]}, "PBEsol's initial-state changes of the near atoms' lines, with no hole, eV": {"Si129 2p": -0.03, "Si136 2p": -0.04, "O154 1s": 0.04, "O185 1s": 0.1, "O150 1s": 0.09, "O162 1s": 0.03, "O199 1s": -0.01, "O165 1s": -0.02, "O184 1s": 0.04, "O155 1s": 0.04, "Si142 2p": 0.01, "Si1 2p": 0.02, "O156 1s": -0.01, "Si5 2p": 0.01, "Si8 2p": 0.16, "O170 1s": 0.02, "Si141 2p": 0.06}}], "agreement_of_the_functionals_on_the_changes": {"margin": 0.1, "all methods": {"on_each_atom's_sign": {"agree": 3, "disagree": 0}, "on_each_pair's_order": {"agree": 3, "disagree": 0}}, "r²SCAN against HSE06": {"on_each_atom's_sign": {"agree": 3, "disagree": 0}, "on_each_pair's_order": {"agree": 3, "disagree": 0}, "mean_difference": -0.0533, "mean_absolute_difference_as_percent_of_the_mean_size": 9.9, "mean_absolute_difference_in_changes_between_atoms_as_percent_of_their_mean_size": 17.8}, "PBEsol against HSE06": {"on_each_atom's_sign": {"agree": 3, "disagree": 0}, "on_each_pair's_order": {"agree": 3, "disagree": 0}, "mean_difference": -0.01, "mean_absolute_difference_as_percent_of_the_mean_size": 4.3, "mean_absolute_difference_in_changes_between_atoms_as_percent_of_their_mean_size": 13.3}}, "median minutes for one hole on 32 CPUs, with each functional starting from the last one's orbitals": {"PBEsol": 4.3, "r²SCAN": 4.2, "HSE06": 24.5}, "run_times": ["single points of the ground state in VASP, in PBEsol, then r²SCAN, then HSE06, 2 runs (207 to 208 atoms): 1,834 to 2,358 s each on 32 vCPUs (AMD EPYC, Intel Xeon).", "single points with a core hole in VASP, in PBEsol, then r²SCAN, then HSE06, 13 runs (207 to 208 atoms): 1,587 to 2,928 s each on 32 vCPUs (AMD EPYC, Intel Xeon)."]}